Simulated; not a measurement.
{"formula": "PdCu4Ag", "space_group": "F-43m", "property": "relaxed structure and formation energy", "method": {"name": "r²SCAN", "program": "dft", "known_error": "On alloys and other crystals with few anions or none in our tests, it missed measured formation enthalpies by 0.05 eV per atom and volumes by 1.5% on average. Its competing phases and elements may have used any of our builds. Put on one zero, their energies agreed within 0.13 meV per atom in nine of ten, but about one magnetic run in fifty ended in another state."}, "notes": ["A learned potential took the relaxation's first steps, and DFT finished it. No distortion of lower symmetry was looked for, except any that an order of spins or orbitals brings, so the crystal may be unstable against one.", "The hull is built from a list of measured and predicted phases of these elements, in the same method. Most of those were relaxed by a learned potential and then loosely by DFT, which in a few left the potential's cell as it was.", "In our tests the cohesive energies of 22 transition metals missed by 0.4 eV per atom on average, and a compound carries its elements' errors in proportion.", "The states at the Fermi level are averaged over about 0.1 eV.", "The formation energy is relative to fcc Pd (ferromagnetic in r²SCAN, unlike the real metal; the moments lower that metal by about 10 meV per Pd atom), fcc Cu and fcc Ag.", "Our list of phases has no other structure of this formula, so none was compared."], "values": {"formation_energy_eV_per_atom": 0.006, "energy_above_hull_meV_per_atom": 74, "cohesive_energy_eV_per_atom": 3.75, "band_gap_eV": 0.0, "states_at_fermi_level_per_eV_per_atom": 0.42, "unenhanced_sommerfeld_coefficient_mJ_per_K2_per_mol_of_atoms": 0.99, "density_g_per_cm3": 9.91, "volume_Å3_per_atom": 13.08, "magnetic_order": "none", "dimensions_of_bonding": 3, "is_polar": false, "nearest_neighbours_Å": {"Cu–Cu": 2.4, "Cu–Ag": 2.82, "Pd–Cu": 2.82}, "neighbours": {"Pd": "12 Cu at 2.82 Å and 4 Ag at 2.94 Å", "Cu": "6 Cu at 2.40 Å, 3 Pd at 2.82 Å and 3 Ag at 2.82 Å [icosahedron]", "Ag": "12 Cu at 2.82 Å and 4 Pd at 2.94 Å"}, "lowest_mixture_of_other_formulas": [{"formula": "PdCu3", "space_group": "P4/mmm", "share_of_atoms": 0.667, "formation_energy_eV_per_atom": -0.102, "structure_is_from": "the Materials Project"}, {"formula": "Ag", "share_of_atoms": 0.167}, {"formula": "Cu", "share_of_atoms": 0.167}], "energy_above_that_mixture_meV_per_atom": 74}, "structure": {"cell": {"a": 6.796}, "sites": [["Pd", "4a", 0, 0, 0], ["Cu", "16e", 0.6251, 0.6251, 0.6251], ["Ag", "4c", 0.25, 0.25, 0.25]], "relaxed_in": "r²SCAN", "before_relaxation": {"source": "a calculated one from the Alexandria database", "space_group": "F-43m", "cell": {"a": 6.886}, "sites": [["Pd", "4a", 0, 0, 0], ["Cu", "16e", 0.6251, 0.6251, 0.6251], ["Ag", "4c", 0.25, 0.25, 0.25]]}}, "notes_on_the_results": {"notes": ["No lower state came from starting with parallel or opposed spins."]}, "run_times": {"relaxation_and_ground_state": ["The learned potential PET-MAD, first guess at the structure, which DFT may not use (6 atoms): 13 s on 4 vCPUs (AMD EPYC).", "r²SCAN single point, 9 runs: from 4 s (6 atoms, 8×8×8 k-mesh, light settings) to 33 s (12 atoms, 256 k-points, spin-polarised, light settings) on 4 vCPUs, summing to 99 s.", "r²SCAN relaxation (6 atoms, 8×8×8 k-mesh, 5 steps): 9 s on 4 vCPUs (Intel Xeon).", "r²SCAN single point with band energies (6 atoms, 8×8×8 k-mesh, bands at 108 k-points): 14 s on 4 vCPUs (Intel Xeon).", "Together these used 9.0 vCPU-minutes."]}}